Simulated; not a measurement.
{"material": "amorphous Zn₇₄Sn₁₄Mg₁₂ oxide", "family": "amorphous oxide semiconductors", "design": {"base": "Zn", "second": "Mg", "second_percent": 12, "third": "Sn", "third_percent": 14, "fourth": null, "fourth_percent": 0}, "nominal_atomic_percent": {"Mg": 5.61, "O": 53.27, "Sn": 6.54, "Zn": 34.58}, "method": "One cell of this glass, which learned potentials quenched from the melt and DFT then relaxed. One cell's values scatter about the glass's. Springs kept the hot anions from pairing. So fast a quench leaves more disorder than a real glass has, and the composition may really crystallise or unmix. VASP then calculated the cells in r²SCAN+rVV10 at one k-point, without spin. A cell counts as relaxed if no force is over 0.15 eV/Å. A learned potential proposes how the ions follow a strain or a field, and directions in which it slides are pinned. That can leave one cell's modulus a fifth too high. The moduli are Voigt's averages, an upper bound. Neighbours are counted within 1.32 times the cation's usual distance to its three nearest anions, and their means are over the cations. The mean bond length averages each kind of bond's median. The formation energy is from the elements' crystals and molecules, whose runs had their own cutoff and k-meshes, with no correction. The electrons' responses are plain r²SCAN's. ε∞ is from our DFT code, by perturbation theory on a 3×3×3 mesh, with the cells as VASP had relaxed them. The ions' part of κ is VASP's, with Born charges from a finite field at one k-point. The spectrum is VASP's, of independent electrons on a 3×3×3 mesh, with the empty bands raised by HSE06's shift. Tauc's line is fitted where α is 30,000 to 200,000 per cm, and no gap is given where it ends well below the cells' lowest transitions. The index is at 633 nm, from our DFT code's ε∞, with that spectrum's dispersion.", "check_against_measurements": {"summary": "Against measurements on dense films and bulk glasses of oxides and oxynitrides, this method's mean error, and its root-mean-square error in a change, were: density 1% low and 5% (45 cases); Young's modulus 18% low and 21% (29 cases); index 1% high and 3% (34 cases); dielectric constant κ 3% low and 37% (76 cases); Tauc gap 13% low and 23% (31 cases, and 1 with no value). Over amorphous materials of all sorts, they were 1% high and 2% for 50 bond lengths, and 1% high and 13% for 53 coordination numbers. No formation energy or thermal conductivity was compared. Those cases had ε∞ from VASP's finite field at one k-point, so the index and κ with our DFT code's ε∞ haven't been compared with measurements.", "properties": {"density": {"bar": "met", "least_change_taken_as_resolved": "12%"}, "Young's modulus": {"bar": "missed, with an error in a change of 21% (23% among films), against a bar of 11% and 64% for predicting no change", "least_change_taken_as_resolved": "26%"}, "refractive index": {"bar": "missed, with an error in a change of 4.1% among films, against a bar of 3.5% and 19% for predicting no change", "least_change_taken_as_resolved": "7%"}, "dielectric constant κ": {"bar": "missed, with an error in a change of 37% (45% among films), against a bar of 15% and 90% for predicting no change", "least_change_taken_as_resolved": "57%"}, "mean bond length": {"bar": "missed, with an error in a change of 2.7% among films, against a bar of 2% and 22% for predicting no change", "least_change_taken_as_resolved": "4%"}, "mean coordination number": {"bar": "missed, with an error in a change of 13% (15% among films), against a bar of 10% and 69% for predicting no change", "least_change_taken_as_resolved": "17%"}}}, "atoms_in_the_cell": {"Mg": 6, "O": 52, "Sn": 6, "Zn": 34}, "density_g_per_cm3": 5.436, "youngs_modulus_gpa": 106.695, "mean_coordination": 4.5, "mean_bond_length_angstrom": 2.009, "formation_energy_ev_per_atom": -1.736, "static_dielectric_constant": 13.159, "refractive_index": 2.081, "bulk_modulus_gpa": 102.496, "shear_modulus_gpa": 40.216, "electronic_dielectric_constant": 4.089, "hse06_gap_between_levels_at_gamma_ev": 2.579, "failures": [], "structure_from_the_learned_potential": {"cubic_cell_side_angstrom": 10.617, "positions_angstrom": {"Mg": [[7.067, 8.592, 0.516], [7.806, 6.075, 9.494], [0.14, 3.135, 6.65], [2.997, 2.598, 10.157], [1.021, 2.084, 1.847], [3.243, 3.005, 4.916]], "O": [[7.829, 0.778, 2.429], [6.051, 5.984, 4.623], [9.703, 4.888, 5.786], [10.488, 5.33, 2.721], [9.656, 2.596, 1.668], [6.207, 5.098, 10.246], [8.386, 6.895, 0.706], [0.798, 4.099, 8.268], [2.32, 6.954, 4.769], [4.366, 5.887, 6.992], [9.179, 4.457, 10.046], [10.292, 2.57, 4.62], [2.312, 10.149, 5.108], [4.159, 1.707, 6.046], [7.246, 4.294, 2.125], [7.122, 10.567, 5.773], [2.947, 8.993, 2.238], [0.864, 6.672, 10.465], [3.531, 8.416, 10.018], [0.178, 8.239, 2.314], [4.63, 9.862, 7.573], [9.251, 6.894, 8.39], [0.702, 9.381, 10.158], [7.082, 4.762, 7.696], [0.29, 0.343, 2.6], [1.748, 9.353, 7.588], [1.884, 4.083, 5.762], [8.716, 9.728, 0.587], [2.585, 0.898, 8.95], [7.208, 2.794, 4.783], [2.585, 0.982, 0.981], [1.555, 3.562, 0.62], [4.423, 2.992, 0.911], [5.824, 7.596, 1.766], [9.591, 0.075, 4.912], [10.212, 1.396, 9.773], [6.769, 7.911, 9.303], [1.458, 6.683, 7.59], [4.933, 8.471, 4.697], [1.031, 1.25, 6.753], [9.35, 9.974, 7.629], [2.995, 6.144, 1.873], [10.248, 7.824, 5.365], [3.578, 3.899, 8.735], [4.96, 0.634, 3.419], [8.206, 8.353, 3.627], [7.325, 7.966, 6.545], [2.12, 2.116, 3.571], [5.566, 10.088, 0.318], [8.941, 2.59, 7.342], [4.418, 3.703, 3.596], [7.316, 2.088, 10.214]], "Sn": [[8.655, 9.057, 5.496], [0.521, 0.042, 8.584], [8.743, 1.126, 0.585], [2.522, 4.989, 7.443], [0.818, 0.852, 4.562], [3.043, 0.355, 7.011]], "Zn": [[3.861, 4.515, 1.961], [8.064, 3.292, 8.893], [3.755, 9.732, 3.811], [8.278, 8.577, 8.376], [1.572, 8.21, 6.006], [8.075, 3.914, 6.114], [9.113, 4.529, 1.448], [6.351, 7.673, 3.624], [1.294, 5.404, 1.202], [8.684, 2.168, 3.552], [6.723, 5.984, 1.336], [5.843, 1.364, 5.047], [1.843, 7.932, 9.202], [3.658, 10.417, 10.477], [5.256, 4.769, 8.608], [3.992, 7.714, 1.146], [1.908, 7.509, 3.014], [6.242, 4.217, 3.813], [4.149, 6.631, 5.117], [6.044, 0.267, 1.916], [10.572, 5.683, 9.137], [5.761, 9.231, 6.23], [9.321, 9.758, 2.614], [10.055, 7.938, 0.452], [9.777, 7.023, 3.445], [3.761, 1.807, 2.406], [6.263, 3.363, 0.605], [6.504, 6.177, 6.496], [10.111, 6.447, 6.742], [0.394, 4.43, 4.36], [1.435, 9.894, 1.362], [0.182, 3.238, 9.907], [8.53, 0.946, 6.645], [5.123, 8.736, 9.028]]}}, "structure_relaxed_by_dft": {"cubic_cell_side_angstrom": 10.613, "positions_angstrom": {"Mg": [[7.067, 8.576, 0.508], [7.803, 6.063, 9.484], [0.138, 3.135, 6.642], [2.998, 2.597, 10.159], [1.021, 2.082, 1.854], [3.241, 3.014, 4.913]], "O": [[7.826, 0.767, 2.432], [6.049, 5.981, 4.629], [9.697, 4.895, 5.766], [10.489, 5.331, 2.718], [9.654, 2.589, 1.677], [6.205, 5.096, 10.249], [8.38, 6.892, 0.698], [0.785, 4.096, 8.265], [2.311, 6.938, 4.766], [4.353, 5.875, 6.992], [9.174, 4.46, 10.048], [10.292, 2.575, 4.625], [2.308, 10.147, 5.101], [4.158, 1.708, 6.037], [7.25, 4.289, 2.125], [7.116, 10.563, 5.756], [2.948, 8.989, 2.233], [0.874, 6.668, 10.462], [3.529, 8.414, 10.01], [0.18, 8.233, 2.309], [4.615, 9.857, 7.567], [9.245, 6.884, 8.379], [0.699, 9.374, 10.153], [7.082, 4.773, 7.701], [0.285, 0.341, 2.6], [1.749, 9.349, 7.584], [1.873, 4.072, 5.768], [8.705, 9.714, 0.582], [2.582, 0.904, 8.952], [7.207, 2.794, 4.787], [2.574, 0.986, 0.983], [1.553, 3.553, 0.625], [4.427, 2.982, 0.908], [5.827, 7.6, 1.766], [9.584, 0.09, 4.923], [10.213, 1.387, 9.779], [6.767, 7.888, 9.297], [1.454, 6.68, 7.589], [4.917, 8.462, 4.696], [1.029, 1.254, 6.761], [9.34, 9.975, 7.631], [3.006, 6.14, 1.872], [10.254, 7.836, 5.36], [3.566, 3.911, 8.755], [4.963, 0.633, 3.404], [8.208, 8.34, 3.63], [7.317, 7.974, 6.547], [2.117, 2.119, 3.576], [5.567, 10.069, 0.287], [8.942, 2.594, 7.339], [4.42, 3.693, 3.588], [7.319, 2.075, 10.208]], "Sn": [[8.653, 9.059, 5.496], [0.515, 0.037, 8.578], [8.745, 1.118, 0.591], [2.507, 4.981, 7.45], [0.813, 0.855, 4.563], [3.037, 0.363, 7.012]], "Zn": [[3.885, 4.517, 1.948], [8.062, 3.288, 8.888], [3.753, 9.736, 3.804], [8.276, 8.572, 8.379], [1.578, 8.221, 5.99], [8.068, 3.925, 6.12], [9.119, 4.527, 1.453], [6.345, 7.678, 3.624], [1.309, 5.398, 1.196], [8.679, 2.166, 3.555], [6.721, 5.982, 1.344], [5.842, 1.362, 5.036], [1.85, 7.925, 9.191], [3.636, 10.408, 10.477], [5.243, 4.793, 8.612], [3.994, 7.712, 1.14], [1.908, 7.502, 3.01], [6.244, 4.218, 3.814], [4.145, 6.616, 5.105], [6.044, 0.251, 1.9], [10.569, 5.684, 9.133], [5.753, 9.233, 6.229], [9.312, 9.742, 2.608], [10.049, 7.931, 0.444], [9.787, 7.016, 3.464], [3.761, 1.814, 2.41], [6.27, 3.349, 0.604], [6.491, 6.194, 6.508], [10.115, 6.449, 6.73], [0.403, 4.426, 4.35], [1.429, 9.882, 1.364], [0.176, 3.23, 9.904], [8.523, 0.957, 6.624], [5.135, 8.76, 9.037]]}}, "run_times": ["r²SCAN response to a field in our DFT code, 4 runs (98 to 101 atoms): 25 to 33 s each on one H100."]}